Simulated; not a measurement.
{"material": "WSSe (Se–W–S from the bottom) on MoSe₂, parallel", "series": ["One layer on MoSe₂, parallel, on a common lattice: the upper layer changes", "WSSe (Se–W–S from the bottom) on one layer, parallel, on a common lattice: the lower layer changes"], "method": "Plane-wave PAW DFT in VASP, with static nuclei and a dipole correction, for a free-standing stack. It's relaxed in r²SCAN+rVV10 at 380 eV and 12×12 k-points, and again in each of rev-vdW-DF2, optB86b-vdW and LDA, on that method's own lattice. The layers are strained to one lattice, at which their tensions cancel, so there is no moiré. HSE06-D3(BJ) gives single points on the r²SCAN+rVV10 structures, at 350 eV and 9×9 k-points. The RPA is a single point on PBEsol's orbitals at the r²SCAN+rVV10 structures, at 350 eV and 6×6 k-points in a cell 21 Å high, extrapolated from a response of up to 150 eV, without its long-wave term. Levels are generalised Kohn–Sham ones, on the mesh and the lines of symmetry, or for HSE06 on its mesh and at the main method's edges and valleys. Spin–orbit coupling is left out unless it's named, and starts with spin were tried in r²SCAN+rVV10. Each layer's type of structure is assumed, and it may never have been made in that form. The whole upper layer is shifted along the cell's long diagonal, and at each shift only its mean place in the plane is held. Each stacking keeps its symmetry, which in the hollows is threefold. Barriers and stresses are read from a Fourier series through those energies and slopes. Real bilayers switch by moving their walls, so the barrier gives no coercive field. The FFT grids are set by hand, so that compared runs share them, and VASP warns wherever one is under its accurate size.", "definitions": "In the eclipsed stacking the facing anions lie over each other, and the hollow ones are a third and two thirds of the cell's long diagonal from it. A stacking's letters are its planes' sites from the bottom, with capitals for the anions and a space between layers. Two layers are parallel if the sites run the same way from the first plane of each to its second. The binding energy is against the layers alone on the same lattice, per area of one interface, and a spacing is between the facing planes of atoms. The potential's step is the electrostatic potential in the vacuum above less that below, and so is positive where the dipole points up. An electron's vacuum level is that much higher below than above. The polarisation is the dipole per area, which is ε₀ times the step. The moved electrons are those that cross the middle of a gap as the layers are put together.", "known_errors": ["Against measurements, r²SCAN+rVV10's mean absolute error, as a share of their mean, is 16% for the steps of BN's and four dichalcogenides' parallel stacks of 2 to 6 layers (chiefly Wang et al., arXiv:2108.07659, and Cao et al., arXiv:2407.20303; 14 values, mostly too low; 18% in changes between like cases, with 13 of 16 the right way; mark met); 2.8% for a BN bilayer's steps up to 1.7 GPa (arXiv:2609.30491; 5 values, mostly too high; 13% in changes between like cases, with 10 of 10 the right way; mark met); 6% for the splittings at K between the layers of WSe₂ (2 values; 36% in changes between like cases, with 1 of 1 the right way; mark met); 7% for bilayers' shear modes (10 values, mostly too low; 29% in changes between like cases, with 4 of 4 the right way; mark met); 6% for their breathing modes (7 values, mostly too low; 48% in changes between like cases, with 5 of 5 the right way; mark met); 51% for a shear wall's width in WS₂ (Weston et al., arXiv:1911.12664, who don't define it; 1 value, too high; mark missed); 0.3% for hexagonal layers' lattice constants, against their bulk crystals' (11 values, mostly too high; 2.2% in changes between like cases, with 53 of 53 the right way; mark met); 1.6% for the distances between layers' middles, against their bulk crystals' (13 values, mostly too high; 3.4% in changes between like cases, with 67 of 67 the right way; mark met). The marks are our own, and were set beforehand.", "Barriers and binding energies weren't checked against measurements. In an early sample of these bilayers, the bridge's energy differs from the RPA's by 6% (40 cases, and 30% at worst) in r²SCAN+rVV10, and by 77% (40 cases, mostly above, and 124% at worst) in HSE06-D3(BJ). Neither the RPA nor HSE06-D3(BJ) has its own spacings, on which that energy depends steeply.", "The LDA has no long-range dispersion. Its binding energies in an early sample of bilayers differ from r²SCAN+rVV10's by 34% (144 cases, mostly below, and 50% at worst).", "In an early sample, Quantum ESPRESSO differs from VASP by 7% (47 cases, mostly below, and at worst −9.9 against +1.9 mV) in the step, and 11% (56 cases, mostly below, and 18% at worst) in the bridge's energy. Each such percentage is the sum of the differences' sizes over the sum of the values'. A later case can differ by more than the sample's worst.", "A Janus layer's own step differs between the codes through Quantum ESPRESSO's potentials, which were made for PBE. In one MoSSe layer its step is 11% under VASP's with PseudoDojo's and 5% over with SG15's, while harder potentials move VASP's by under 2%.", "Band edges and gaps weren't checked against measurements. These methods' gaps, HSE06's included, are usually under a free layer's quasiparticle gap."], "layers_from_the_bottom": [{"layer": "MoSe₂", "structure": "trigonal prismatic (H)", "r²SCAN+rVV10": {"own_lattice_constant_A": 3.302, "strain_percent": -1.07, "size_of_its_own_step_V": 0.0}}, {"layer": "WSSe (Se–W–S from the bottom)", "structure": "trigonal prismatic (H)", "r²SCAN+rVV10": {"own_lattice_constant_A": 3.237, "strain_percent": 0.93, "size_of_its_own_step_V": 0.707}}], "symmetry": "The two hollow stackings aren't related by symmetry, so they can differ in energy, and their dipoles needn't be opposite.", "lattice_constant_A": {"r²SCAN+rVV10": 3.267, "rev-vdW-DF2": 3.261, "optB86b-vdW": 3.259, "LDA": 3.216}, "binding_energy_in_the_lower_hollow_meV_per_A2": {"r²SCAN+rVV10": 21.25, "LDA": 12.57}, "stackings": {"first hollow": {"sites": "AbA BcB", "spacing_A": {"r²SCAN+rVV10": 3.305, "rev-vdW-DF2": 3.203, "optB86b-vdW": 3.217, "LDA": 3.099}, "potential's_step_mV": {"r²SCAN+rVV10": -713.1, "rev-vdW-DF2": -722.9, "optB86b-vdW": -725.3, "LDA": -707.2, "HSE06-D3(BJ)": -747.5}, "upward_force_left_on_the_upper_layer_eV_per_A_per_cell": {"HSE06-D3(BJ)": -0.157}, "electrons_moved_up_1e12_per_cm2": {"r²SCAN+rVV10": [0.21]}, "shear_mode_of_rigid_layers_per_cm": {"r²SCAN+rVV10": 15.0, "optB86b-vdW": 16.0, "LDA": 18.0}, "breathing_mode_of_rigid_layers_per_cm": {"r²SCAN+rVV10": 27.0, "rev-vdW-DF2": 28.1, "optB86b-vdW": 27.6, "LDA": 28.0}, "gap_eV": {"r²SCAN+rVV10": 1.27, "rev-vdW-DF2": 1.125, "rev-vdW-DF2 with spin–orbit coupling": 1.023, "optB86b-vdW": 1.143, "LDA": 1.12, "HSE06": 1.684}, "valence_and_conduction_edges_against_the_vacuum_above_eV": {"r²SCAN+rVV10": [-5.857, -4.586], "rev-vdW-DF2": [-5.9, -4.775], "rev-vdW-DF2 with spin–orbit coupling": [-5.82, -4.796], "optB86b-vdW": [-5.863, -4.719], "LDA": [-5.897, -4.777], "HSE06": [-6.072, -4.389]}, "their_places": {"r²SCAN+rVV10": ["Γ, with 14% and 86% on the layers from the bottom", "0.55 of the way from Γ to K, with 87% and 13% on the layers from the bottom"], "rev-vdW-DF2 with spin–orbit coupling": ["K, with 1% and 99% on the layers from the bottom", "0.55 of the way from Γ to K, with 81% and 19% on the layers from the bottom"], "HSE06": ["Γ, with 14% and 86% on the layers from the bottom", "0.55 of the way from Γ to K, with 87% and 13% on the layers from the bottom"]}}, "second hollow": {"sites": "AbA CaC", "energy_over_the_first_hollow_meV_per_cell": {"r²SCAN+rVV10": -1.22, "rev-vdW-DF2": -1.61, "optB86b-vdW": -1.53, "LDA": -2.44, "HSE06-D3(BJ)": -1.82, "RPA@PBEsol": -0.81}, "spacing_A": {"r²SCAN+rVV10": 3.299, "rev-vdW-DF2": 3.194, "optB86b-vdW": 3.207, "LDA": 3.083}, "potential's_step_mV": {"r²SCAN+rVV10": -630.7, "rev-vdW-DF2": -629.5, "optB86b-vdW": -637.0, "LDA": -589.8, "HSE06-D3(BJ)": -669.3}, "upward_force_left_on_the_upper_layer_eV_per_A_per_cell": {"HSE06-D3(BJ)": -0.158}, "electrons_moved_up_1e12_per_cm2": {"r²SCAN+rVV10": [-2.23]}, "shear_mode_of_rigid_layers_per_cm": {"r²SCAN+rVV10": 15.4, "optB86b-vdW": 16.4, "LDA": 18.7}, "breathing_mode_of_rigid_layers_per_cm": {"r²SCAN+rVV10": 27.1, "rev-vdW-DF2": 28.2, "optB86b-vdW": 27.8, "LDA": 28.4}, "gap_eV": {"r²SCAN+rVV10": 1.342, "rev-vdW-DF2": 1.199, "rev-vdW-DF2 with spin–orbit coupling": 1.117, "optB86b-vdW": 1.214, "LDA": 1.199, "HSE06": 1.751}, "valence_and_conduction_edges_against_the_vacuum_above_eV": {"r²SCAN+rVV10": [-5.844, -4.502], "rev-vdW-DF2": [-5.882, -4.683], "rev-vdW-DF2 with spin–orbit coupling": [-5.829, -4.713], "optB86b-vdW": [-5.846, -4.632], "LDA": [-5.865, -4.666], "HSE06": [-6.06, -4.309]}, "their_places": {"r²SCAN+rVV10": ["Γ, with 17% and 83% on the layers from the bottom", "0.55 of the way from Γ to K, with 83% and 17% on the layers from the bottom"], "rev-vdW-DF2 with spin–orbit coupling": ["K, with 0% and 100% on the layers from the bottom", "0.55 of the way from Γ to K, with 72% and 28% on the layers from the bottom"], "HSE06": ["Γ, with 16% and 84% on the layers from the bottom", "0.55 of the way from Γ to K, with 83% and 17% on the layers from the bottom"]}}, "bridge": {"sites": "midway between the hollows", "energy_over_the_first_hollow_meV_per_cell": {"r²SCAN+rVV10": 13.15, "LDA": 16.78, "HSE06-D3(BJ)": 25.58, "RPA@PBEsol": 13.87}, "spacing_A": {"r²SCAN+rVV10": 3.4, "LDA": 3.234}, "potential's_step_mV": {"r²SCAN+rVV10": -673.7, "LDA": -652.5, "HSE06-D3(BJ)": -710.2}, "upward_force_left_on_the_upper_layer_eV_per_A_per_cell": {"HSE06-D3(BJ)": -0.145}}, "eclipsed": {"sites": "AbA AbA", "energy_over_the_first_hollow_meV_per_cell": {"r²SCAN+rVV10": 65.85, "LDA": 65.54, "HSE06-D3(BJ)": 128.81}, "spacing_A": {"r²SCAN+rVV10": 3.876, "rev-vdW-DF2": 3.796, "optB86b-vdW": 3.801, "LDA": 3.818}, "potential's_step_mV": {"r²SCAN+rVV10": -683.4, "rev-vdW-DF2": -688.9, "optB86b-vdW": -693.9, "LDA": -667.7, "HSE06-D3(BJ)": -719.2}, "upward_force_left_on_the_upper_layer_eV_per_A_per_cell": {"HSE06-D3(BJ)": -0.117}}}, "sliding_between_the_hollows": {"change_in_the_step_from_the_first_to_the_second_mV": {"r²SCAN+rVV10": 82.4, "rev-vdW-DF2": 93.3, "optB86b-vdW": 88.3, "LDA": 117.4, "HSE06-D3(BJ)": 78.2}, "half_the_change_in_polarisation_pC_per_m": {"r²SCAN+rVV10": 0.365, "rev-vdW-DF2": 0.413, "optB86b-vdW": 0.391, "LDA": 0.52, "HSE06-D3(BJ)": 0.346}, "methods_agree_on_that_change's_sign": "yes", "methods_agree_on_the_lower_hollow": "yes", "barrier_from_the_lower_hollow_meV_per_cell": {"r²SCAN+rVV10": 14.37, "LDA": 19.24}, "barrier_from_the_lower_hollow_meV_per_A2": {"r²SCAN+rVV10": 1.555, "LDA": 2.148}, "barrier_from_the_higher_hollow_meV_per_cell": {"r²SCAN+rVV10": 13.15, "LDA": 16.8}, "largest_shear_stress_out_of_the_lower_hollow_MPa": {"r²SCAN+rVV10": 411.0, "LDA": 583.0}}, "r²SCAN+rVV10_along_the_long_diagonal": {"shift_from_the_eclipsed_stacking_A": [0.0, 0.943, 1.886, 2.358, 2.829, 3.301, 3.772, 4.715], "energy_meV_per_cell": [65.85, 40.84, 0.0, 7.55, 13.15, 6.79, -1.22, 40.66], "spacing_A": [3.876, 3.633, 3.305, 3.357, 3.4, 3.352, 3.299, 3.632], "potential's_step_mV": [-683.4, -685.3, -713.1, -699.1, -673.7, -646.1, -630.7, -671.4]}, "second_code": {"method": "rev-vdW-DF2 in Quantum ESPRESSO, with PseudoDojo's norm-conserving potentials at 90 Ry, on VASP's structures", "bridge's_energy_over_the_first_hollow_meV_per_cell": {"Quantum ESPRESSO": 12.58}, "first_hollow's_step_mV": {"VASP": -722.9, "Quantum ESPRESSO": -649.4}}, "r²SCAN+rVV10_structure_in_the_second_hollow": {"cell_A": [[2.8291, -1.6334, 0.0], [2.8291, 1.6334, 0.0], [0.0, 0.0, 24.0]], "fractional_positions": {"Se": "0.0000 0.0000 0.2946; 0.0000 0.0000 0.4341; 0.6667 0.6667 0.5715", "Mo": "0.3333 0.3333 0.3643", "W": "0.0000 0.0000 0.6420", "S": "0.6667 0.6667 0.7054"}}, "run_times": ["rev-vdW-DF2 single point in Quantum ESPRESSO, 3 runs (6 atoms): 323 to 403 s each on 16 vCPUs (AMD EPYC, Intel Xeon)."]}